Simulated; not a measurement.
{"formula": "Zr2Sb", "space_group": "I4/mmm", "property": "surface energy and work function", "of": {"face": "(1 1 0)", "termination": "half a plane of Zr, with ZrSb at 1.46 Å beneath it as cut"}, "method": {"name": "r²SCAN on a slab", "program": "dft", "known_error": "In our r²SCAN tests, work functions were 0.2 eV too low on average and up to 0.7 (37 faces of 16 crystals), and five elements' mean surface energies within 21% of measurement; compounds' are untested."}, "notes": ["The surface stress is rough: in our test on one face of a metal, it went from 0.8 to 1.9 N/m with the mesh and the thickness.", "The cut leaves half of one plane on each side, and a face that ends in a whole plane can have very different values.", "The cut breaks 17.2 Zr–Sb (2.99 to 3.02 Å) and 17.2 Zr–Zr (2.92 to 3.74 Å) bonds per nm², for the two new faces together.", "The slab is bare and stoichiometric. A learned potential (PET-OMat) chose its cut and starting positions, from which r²SCAN relaxed it. A reconstruction may have been missed, and no other thickness was tried.", "The values leave out spin–orbit coupling."], "structure": {"cell": {"a": 4.134, "c": 15.928}, "sites": [["Zr", "4c", 0, 0.5, 0], ["Zr", "4e", 0, 0, 0.1769], ["Sb", "4e", 0, 0, 0.3614]], "relaxed_in": "r²SCAN", "starting_structure": "a calculated one from the Materials Project", "slab": {"atoms": 60, "thickness_A": 14.6, "surface_cell": {"a": 5.85, "b": 15.93, "gamma": 90.0}}}, "values": {"surface_energy_J_per_m2": 1.38, "work_function_eV": 3.68, "tensile_surface_stress_averaged_over_directions_N_per_m": 2.2, "outer_atoms_move_out_from_slab_middle_A": {"Zr": -0.1}}, "ground_state": {"method": "r²SCAN", "program": "dft", "energy_above_hull_meV_per_atom": 0, "magnetic_order": "none"}, "notes_on_the_results": {"notes": ["Another cut of this face gives 1.39 J/m², as the mean of its two sides."]}, "run_times": {"this_property": ["The learned potential PET-OMat, first guess at the structure, which DFT may not use (6 atoms): 7 s on 4 vCPUs (Intel Xeon).", "The learned potential PET-OMat, screening and relaxations of candidate slabs, 3 runs (at most 112 atoms): from 39 s (1 face) to 2.9 min (12 faces) on 16 vCPUs (AMD EPYC), summing to 4.3 min.", "r²SCAN relaxation in a fixed cell, 5 runs (cell with vacuum): from 13 s (12 atoms, 81 k-points, 4 steps) to 4.5 min (60 atoms, 21 k-points, 6 steps) on 16 vCPUs (AMD EPYC), summing to 8.6 min.", "r²SCAN single point, 4 runs: from 28 s (12 atoms, 196 k-points, cell with vacuum) to 84 s (6 atoms, 1,666 k-points) on 4 vCPUs (AMD EPYC), summing to 3.8 min.", "r²SCAN single point, 6 runs: from 27 s (12 atoms, 952 k-points) to 2.1 min (48 atoms, 56 k-points, cell with vacuum) on 16 vCPUs (AMD EPYC), summing to 8.2 min.", "Together these used 5.9 vCPU-hours.", "These runs were for 5 cuts of its faces together."]}}